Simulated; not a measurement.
{"formula": "HgSe", "space_group": "Pmmn", "property": "optical response and colour of a metal", "method": {"name": "r²SCAN+rVV10", "program": "dft", "known_error": "In our tests on 21 metals, its reflectance near 633 nm missed the measured one by 4 percentage points in the median, but by 19 to 28 in copper, TiN and AuAl₂, and in an earlier test by 38 in VN."}, "notes": ["The spectrum is that of independent particles, without local fields or spin–orbit coupling. The free electrons' damping isn't calculated, but taken as 0.1 eV. The transitions between bands are smeared by 0.1 eV, and their lifetimes, which would smooth peaks and dips, are left out.", "A reflectance is a flat surface's at normal incidence, and the colour is that of its mirror reflection in daylight. They and ε are means over polarisations. The film is free-standing and has that mean ε, and the sunlight is AM1.5G. The sphere is far smaller than the wavelength, and a value for a range is a mean over photon energy.", "Local fields would change ε most for light polarised perpendicular to its layers."], "caution": "Some of these results are doubtful; see the notes after them.", "structure": {"origin_choice": 2, "cell": {"a": 4.344, "b": 12.876, "c": 5.981}, "sites": [["Hg", "2a", 0.25, 0.25, 0.0054], ["Hg", "4e", 0.25, 0.6089, 0.577], ["Se", "2b", 0.25, 0.75, 0.263], ["Se", "4e", 0.25, 0.064, 0.1987]], "relaxed_in": "r²SCAN+rVV10", "starting_structure": "a calculated one from the Alexandria database"}, "values": {"unscreened_plasma_energy_of_free_electrons_eV": null, "polarisation_of_plasmon_and_onset": "none, as they are those of the mean ε", "lowest_plasmon_eV": null, "interband_onset_eV": null, "reflectance_percent": {"450 nm": 35, "550 nm": 37, "633 nm": 38, "650 nm": 38}, "permittivity_at_633_nm": {"ε1": 11, "ε2": 9.8}, "interband_ε2": {"0.5 eV": 2.4, "0.75 eV": 2.7, "1 eV": 2.9, "1.25 eV": 3.3, "1.5 eV": 4.3, "2 eV": 9.7, "3 eV": 9.7, "5 eV": 5.8}, "colour_CIELAB": {"L*": 67, "a*": 0, "b*": 2, "C*": 2}, "sunlight_absorbed_by_an_opaque_piece_percent": 65, "daylight_through_a_10_nm_film_percent": 39, "width_of_hyperbolic_range_eV": 0.0, "absorption_of_a_small_sphere_in_water_um2_per_um3": {"400 to 700 nm": 11, "700 to 1350 nm": 2.0}, "mean_interband_ε2_from_800_to_2500_nm": 3.1}, "ground_state": {"method": "r²SCAN+rVV10", "program": "dft", "energy_above_hull_meV_per_atom": 77, "magnetic_order": "none"}, "notes_on_the_results": {"notes": ["In this method it is a semimetal, whose few free carriers depend on how the Fermi level is smeared. Their plasma energy comes out about 0.1 eV (0.2 along a, 0.1 along b and 0.1 along c), which is too rough to count as a value, and the plasmon gets none either.", "Up to 8 eV, the mean ε₂ of the transitions between bands has local peaks of 9.7 at 2.0 eV and 6.6 at 7.0 eV. It is already over 1 at 0.3 eV, the lowest energy that is looked at, so no onset is given.", "At 633 nm, depending on the polarisation, it reflects 43% along a, 34% along b and 36% along c, a contrast of 8 points by the unrounded values.", "The absorption of a small sphere of it in water has no strong, clear peak between 0.5 and 5 eV, but rises to 54 μm² per μm³ by 5 eV. The sphere's plasmon needs ε₁ near −3.5 and a small ε₂.", "From 4.46 eV to 4.81 eV, ε₁ is negative for one polarisation and positive for another, and that is the widest of several such stretches. But to count as hyperbolic it has to be larger in size than ε₂ in both, and no such range is 0.05 eV wide. Within that stretch it comes nearest at 4.60 eV, where ε is 2.4 + 6.8i along a, −0.77 + 6.3i along b and 1.4 + 6.3i along c.", "The remaining notes are on the crystal's structure and ground state.", "The crystal's relaxation moved far from the starting structure.", "The crystal lies 77 meV per atom above another structure of this formula, one from the Materials Project in space group P3_221.", "Another structure of this formula, a measured one (COD 9000047) in space group F-43m, lies 53 meV per atom below the crystal.", "The ground state's bands, in r²SCAN+rVV10, touch or overlap only slightly, and that functional can close a real gap."]}, "run_times": {"this_property": ["r²SCAN+rVV10 single point with independent-particle optics (12 atoms, 192 k-points, 96-point k-mesh for the optics, 200 bands, k·p interpolation between the k-points): 32 s on 16 vCPUs (AMD EPYC)."]}}